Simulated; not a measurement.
{"material": "Pm-3m YMg(111) on P2₁/m MoTe₂(001)", "family": "joints between two conductors", "design": {"substrate": "MoTe2 P2_1/m", "film": "YMg", "fit": 1}, "method": "One abrupt interface between two stoichiometric slabs in vacuum, at 0 K, with the film strained to the substrate. Indices are on the axes of each space group's standard setting. Each crystal was relaxed beforehand in r²SCAN+rVV10 in VASP. The learned potential PET-MAD ranked its faces and endings, and with D3 chose the arrangement, and but for magnetic metals and some other magnets set the film's thinning and inner displacements and each slab's far face, which DFT holds as they are. r²SCAN+rVV10 in our DFT code (PAW, 480 eV, dipole correction) relaxed up to 6 Å on each side of the interface, and the same atoms of each slab alone, for up to three pairs of endings. The values are those of the pair with the highest work of separation less the cost of its two cuts, which is the potential's less what the bare slabs gain in DFT.", "check_against_measurements": {"summary": "The works were compared with published values for 30 pairs. The 6 pairs of solid elements, whose values rest on estimated surface energies, were 0.27 J/m² off (root mean square), but the 24 of a metal on a carbide, nitride or boride, mostly measured as liquid drops and then raised by 28% (the median by which the solid metals' calculated surface energies exceed their liquids' measured surface tensions), were 1.3 J/m² too high on average, and their differences hardly beat predicting none (1.15 against 1.26 J/m²). The work functions of 41 faces, nearly all of elements, were 0.31 eV off, and 0.11 eV too low on average. Works between other compounds, and the distance, are unchecked. About a fifth of the library was added after this comparison: most of its magnets, ordered alloys and semimetals, every crystal of over 24 atoms, and those with Pr, Nd or a noble gas.", "properties": {"work of separation": {"bar": "missed, with an error in a change of 1.18 J/m², against a bar of 0.45 and 1.44 for predicting no change", "least_change_taken_as_resolved": "1.45 J/m²"}, "contact potential": {"bar": "missed, with an error in a change of 0.41 eV, against a bar of 0.30 and 0.82 for predicting no change", "least_change_taken_as_resolved": "0.45 eV"}}}, "warnings": ["Nothing tests how far the two crystals would react in time, or whether this interface could be grown. Other faces, endings or oxygen contents can give very different values."], "caution": "Some of these results are doubtful; see the notes after them.", "substrate": {"formula": "MoTe2", "space_group": "P2_1/m", "lattice_lengths_A": [6.331, 3.497, 14.167], "face": "(001)", "cells_in_the_ending": 1, "outer_planes_before_relaxing": "Te, Te at 0.6 Å, Mo₂ at 2.1 Å", "on_the_relaxed_bare_face": "each element's outermost atom lies at a depth of 0.0 Å for Te and 1.9 Å for Mo", "bare_work_function_eV": 4.77}, "film": {"formula": "YMg", "space_group": "Pm-3m", "lattice_lengths_A": [3.802, 3.802, 3.802], "face": "(111)", "cells_in_the_ending": 1, "outer_planes_before_relaxing": "Y, Mg at 1.1 Å, Y at 2.2 Å", "on_the_relaxed_bare_face": "each element's outermost atom lies at a depth of 0.0 Å for Y and 0.9 Å for Mg", "note": "The lattice lengths are the unstrained crystal's, and the bare levels the strained film's.", "bare_work_function_eV": 2.83}, "fit": "6 cells of YMg(111) on 7 of MoTe₂(001), with [1-21] along [120], in 155.0 Å² and 156 atoms; the film is strained by +3.8% and −0.7% in the plane and −0.2% along its normal", "values": {"work_of_separation_J_per_m2": 1.4, "shortest_distance_across_A": 2.83, "contact_potential_eV": -1.94}, "standard_errors": {"contact_potential_eV": 0.02, "shortest_distance_across_A": 0.02}, "definitions": {"work_of_separation_J_per_m2": "The energy to part the interface into two relaxed slabs, with the film still strained.", "shortest_distance_across_A": "The shortest distance between an atom of the substrate and one of the film.", "contact_potential_eV": "The film's work function less the substrate's, on the bare faces that join.", "standard_errors": "Rough allowances for tied endings, a field in a slab, charge in r²SCAN's bands or a semimetal's gap on the k-mesh. They aren't statistical, and leave out the method's own error."}, "search": ["the learned potential PET-MAD, with D3's dispersion, relaxed 64 placings of 4 pairs of endings, and has a work of separation of 1.62 J/m² for this one", "MoTe₂ ends, before relaxing and in one cell of its face, in Te, Te at 0.6 Å, Mo₂ at 2.1 Å", "YMg ends, before relaxing and in one cell of its face, in Y, Mg at 1.1 Å, Y at 2.2 Å"], "other_endings": ["in the same DFT with MoTe₂ ending in another arrangement of the same planes, which ranks 0.00 J/m² behind: contact potential −1.90 eV and work of separation 1.40 J/m², with a bare work function of 4.73 eV for MoTe₂ and Y–Te nearest across (its joined cell's furthest atom, of Y, moved 1.20 Å)", "in the same DFT with YMg ending in Mg, Y at 1.1 Å, Mg at 2.2 Å, which ranks 0.08 J/m² behind: contact potential −1.34 eV and work of separation 1.32 J/m², with a bare work function of 3.42 eV for YMg and Mg–Te nearest across (its joined cell's furthest atom, of Mg, moved 1.20 Å; less sure, for a rearranged joined cell)", "another pair of endings ties with the first, in this ranking or in the potential's alone, so its values could have come first"], "bonding": "shortest distance across 2.83 Å (Y–Te, the film's atom first); contacts within 1.17 times their covalent radii and 0.7 Å of both atoms' shortest: Y–Te 12.9 per nm² at 2.83–3.31 Å, Mg–Te 1.9 per nm² at 2.97–3.10 Å", "structure": {"cell_A": [[-6.995, 6.331, 0.0], [-10.492, -12.662, 0.0], [0.0, 0.0, 38.4]], "symbols": "Te Te Mo Mo Te Te Te Te Mo Mo Te Te Te Te Mo Mo Te Te Te Te Mo Mo Te Te Te Te Mo Mo Te Te Te Te Mo Mo Te Te Te Te Mo Mo Te Te Te Te Mo Mo Te Te Te Te Mo Mo Te Te Te Te Mo Mo Te Te Te Te Mo Mo Te Te Te Te Mo Mo Te Te Te Te Mo Mo Te Te Te Te Mo Mo Te Te Mg Y Mg Y Mg Y Mg Y Mg Y Mg Y Mg Y Mg Y Mg Y Mg Y Mg Y Mg Y Mg Y Mg Y Mg Y Mg Y Mg Y Mg Y Mg Y Mg Y Mg Y Mg Y Mg Y Mg Y Mg Y Mg Y Mg Y Mg Y Mg Y Mg Y Mg Y Mg Y Mg Y Mg Y Mg Y Mg Y", "substrate_atoms": 84, "positions_from_the_learned_potential_A": [[-13.11, -1.29, 6.96], [-11.36, -4.43, 7.53], [-11.36, -1.95, 8.91], [-13.12, -6.0, 9.11], [-13.11, -3.53, 10.45], [-11.37, -0.33, 11.05], [-11.38, -3.07, 13.94], [-5.99, -6.1, 14.43], [-12.92, -2.26, 15.95], [-11.62, -4.61, 16.18], [-11.38, -0.64, 17.47], [-13.24, -3.92, 18.45], [-9.61, -1.29, 6.96], [-7.87, -4.43, 7.53], [-7.87, -1.95, 8.91], [-9.62, -6.0, 9.11], [-9.62, -3.53, 10.45], [-7.87, -0.33, 11.05], [-7.9, -2.79, 14.03], [-9.67, 0.28, 14.56], [-9.83, -2.27, 15.94], [-7.61, -4.57, 15.96], [-7.94, -0.74, 17.24], [-9.5, -4.22, 17.79], [-2.62, -1.29, 6.96], [-7.87, 1.9, 7.53], [-7.87, 4.38, 8.91], [-9.62, 0.33, 9.11], [-9.62, 2.8, 10.45], [-0.87, -0.33, 11.05], [-7.92, 3.47, 14.06], [-2.71, 0.23, 14.4], [-2.88, -2.21, 15.9], [-8.0, 1.84, 16.15], [-0.86, -0.76, 17.04], [-9.62, 2.64, 18.24], [-6.12, -1.29, 6.96], [-4.37, -4.43, 7.53], [-4.37, -1.95, 8.91], [-6.12, -6.0, 9.11], [-6.12, -3.53, 10.45], [-4.37, -0.33, 11.05], [-4.4, -2.99, 13.88], [-6.11, 0.4, 14.58], [-5.95, -2.14, 15.85], [-4.41, -4.52, 16.15], [-4.45, -0.57, 17.52], [-6.25, -3.62, 18.02], [-6.12, 5.04, 6.96], [-4.37, 1.9, 7.53], [-14.86, -8.29, 8.91], [-6.12, 0.33, 9.11], [-6.12, 2.8, 10.45], [-14.86, -6.66, 11.05], [-4.28, 3.37, 13.89], [-16.55, -5.93, 14.48], [-5.91, 4.11, 15.8], [-4.18, 1.82, 16.1], [-14.89, -6.92, 17.26], [-6.02, 2.61, 17.98], [-13.11, -7.62, 6.96], [-11.36, -10.76, 7.53], [-11.36, -8.29, 8.91], [-2.62, 0.33, 9.11], [-13.11, -9.86, 10.45], [-11.37, -6.66, 11.05], [-11.37, -9.19, 13.97], [-13.12, -6.1, 14.47], [-13.11, -8.58, 15.96], [-11.58, -10.9, 16.0], [-11.41, -7.05, 17.68], [-13.03, -10.32, 18.32], [-9.61, -7.62, 6.96], [-14.86, -4.43, 7.53], [-7.87, -8.29, 8.91], [-16.61, -6.0, 9.11], [-9.62, -9.86, 10.45], [-7.87, -6.66, 11.05], [-7.87, -9.09, 14.09], [-9.68, -6.02, 14.66], [-9.77, -8.54, 15.99], [-14.64, -4.49, 16.09], [-7.76, -7.04, 17.26], [-9.68, -10.5, 17.84], [-9.89, 0.12, 31.44], [-9.34, 3.24, 30.41], [-5.28, -4.19, 29.68], [-9.94, 0.02, 28.42], [-9.37, 3.16, 27.25], [-5.31, -4.26, 26.25], [-9.97, -0.04, 25.16], [-9.4, 3.11, 24.16], [-5.3, -4.38, 22.95], [-9.92, -0.3, 22.16], [-9.46, 2.9, 21.22], [-4.73, -5.16, 19.87], [-6.39, 4.35, 31.44], [-16.33, -5.2, 30.41], [-1.78, 0.03, 29.68], [-6.45, 4.24, 28.42], [-16.37, -5.28, 27.25], [-1.81, -0.04, 26.25], [-6.47, 4.18, 25.16], [-16.44, -5.34, 23.95], [-1.88, -0.18, 22.84], [-6.46, 4.07, 21.82], [-16.52, -5.56, 20.61], [-2.24, -0.68, 19.58], [-4.64, -0.93, 31.44], [-4.09, 2.18, 30.41], [-7.03, 1.09, 29.68], [-4.7, -1.03, 28.42], [-4.13, 2.11, 27.25], [-7.06, 1.02, 26.25], [-4.72, -1.09, 25.16], [-4.12, 2.06, 24.0], [-7.05, 1.01, 22.97], [-4.86, -1.24, 21.94], [-4.3, 1.78, 20.82], [-7.57, 0.81, 19.74], [-13.39, -4.1, 31.44], [-12.83, -0.98, 30.41], [-8.78, -8.41, 29.68], [-13.44, -4.2, 28.42], [-12.87, -1.06, 27.25], [-8.8, -8.48, 26.25], [-13.47, -4.26, 25.16], [-12.91, -1.13, 24.15], [-8.82, -8.47, 22.91], [-13.66, -4.34, 21.77], [-13.17, -1.22, 21.19], [-9.04, -8.25, 19.63], [-11.64, -9.37, 31.44], [-11.09, -6.26, 30.41], [-14.02, -7.35, 29.68], [-11.69, -9.48, 28.42], [-11.12, -6.33, 27.25], [-14.05, -7.42, 26.25], [-11.72, -9.53, 25.16], [-11.17, -6.45, 24.03], [-14.07, -7.47, 22.95], [-11.77, -9.71, 21.84], [-11.16, -6.21, 20.91], [-13.7, -7.71, 19.74], [-8.14, -5.15, 31.44], [-7.59, -2.04, 30.41], [-10.53, -3.13, 29.68], [-8.19, -5.26, 28.42], [-7.62, -2.11, 27.25], [-10.55, -3.2, 26.25], [-8.22, -5.31, 25.16], [-7.66, -2.23, 23.99], [-10.74, -3.38, 22.93], [-8.28, -5.28, 21.92], [-7.61, -2.36, 20.69], [-10.79, -2.55, 19.7]], "relaxed_positions_A": [[-13.11, -1.29, 6.96], [-11.36, -4.43, 7.53], [-11.36, -1.95, 8.91], [-13.12, -6.0, 9.11], [-13.11, -3.53, 10.45], [-11.37, -0.33, 11.05], [-11.39, -3.07, 14.01], [-6.01, -6.13, 14.48], [-12.96, -2.27, 16.01], [-11.63, -4.62, 16.23], [-11.39, -0.61, 17.46], [-13.23, -3.9, 18.53], [-9.61, -1.29, 6.96], [-7.87, -4.43, 7.53], [-7.87, -1.95, 8.91], [-9.62, -6.0, 9.11], [-9.62, -3.53, 10.45], [-7.87, -0.33, 11.05], [-7.88, -2.78, 14.09], [-9.66, 0.27, 14.62], [-9.85, -2.27, 16.0], [-7.59, -4.58, 16.01], [-7.93, -0.78, 17.31], [-9.49, -4.22, 17.83], [-2.62, -1.29, 6.96], [-7.87, 1.9, 7.53], [-7.87, 4.38, 8.91], [-9.62, 0.33, 9.11], [-9.62, 2.8, 10.45], [-0.87, -0.33, 11.05], [-7.92, 3.46, 14.14], [-2.72, 0.23, 14.5], [-2.85, -2.19, 15.98], [-7.95, 1.78, 16.21], [-0.84, -0.76, 17.18], [-9.64, 2.63, 18.26], [-6.12, -1.29, 6.96], [-4.37, -4.43, 7.53], [-4.37, -1.95, 8.91], [-6.12, -6.0, 9.11], [-6.12, -3.53, 10.45], [-4.37, -0.33, 11.05], [-4.37, -2.97, 13.92], [-6.11, 0.39, 14.62], [-5.92, -2.13, 15.9], [-4.4, -4.5, 16.14], [-4.49, -0.57, 17.55], [-6.21, -3.64, 18.03], [-6.12, 5.04, 6.96], [-4.37, 1.9, 7.53], [-14.86, -8.29, 8.91], [-6.12, 0.33, 9.11], [-6.12, 2.8, 10.45], [-14.86, -6.66, 11.05], [-4.28, 3.38, 13.96], [-16.57, -5.93, 14.57], [-5.94, 4.1, 15.89], [-4.26, 1.84, 16.18], [-14.9, -6.95, 17.34], [-6.04, 2.66, 18.13], [-13.11, -7.62, 6.96], [-11.36, -10.76, 7.53], [-11.36, -8.29, 8.91], [-2.62, 0.33, 9.11], [-13.11, -9.86, 10.45], [-11.37, -6.66, 11.05], [-11.37, -9.21, 14.06], [-13.11, -6.14, 14.55], [-13.13, -8.61, 16.02], [-11.61, -10.91, 16.08], [-11.4, -7.05, 17.72], [-13.04, -10.33, 18.37], [-9.61, -7.62, 6.96], [-14.86, -4.43, 7.53], [-7.87, -8.29, 8.91], [-16.61, -6.0, 9.11], [-9.62, -9.86, 10.45], [-7.87, -6.66, 11.05], [-7.87, -9.14, 14.15], [-9.67, -6.02, 14.73], [-9.73, -8.55, 16.07], [-14.63, -4.53, 16.17], [-7.75, -7.03, 17.35], [-9.69, -10.52, 17.87], [-9.88, 0.09, 31.46], [-9.33, 3.21, 30.42], [-5.28, -4.22, 29.7], [-9.94, -0.01, 28.44], [-9.37, 3.13, 27.26], [-5.3, -4.29, 26.27], [-9.97, -0.07, 25.17], [-9.4, 3.09, 24.16], [-5.31, -4.37, 23.03], [-9.92, -0.29, 22.21], [-9.47, 2.91, 21.2], [-4.73, -5.14, 19.94], [-6.39, 4.31, 31.46], [-16.33, -5.24, 30.42], [-1.78, 0.0, 29.7], [-6.44, 4.21, 28.44], [-16.36, -5.31, 27.26], [-1.81, -0.07, 26.27], [-6.47, 4.15, 25.17], [-16.42, -5.36, 23.97], [-1.86, -0.22, 22.89], [-6.47, 4.04, 21.77], [-16.51, -5.57, 20.63], [-2.34, -0.73, 19.61], [-4.64, -0.96, 31.46], [-4.09, 2.15, 30.42], [-7.03, 1.06, 29.7], [-4.69, -1.07, 28.44], [-4.12, 2.08, 27.26], [-7.05, 0.99, 26.27], [-4.72, -1.12, 25.17], [-4.11, 2.01, 24.03], [-7.05, 1.0, 23.02], [-4.88, -1.21, 22.0], [-4.31, 1.78, 20.82], [-7.65, 0.78, 19.78], [-13.38, -4.13, 31.46], [-12.83, -1.02, 30.42], [-8.77, -8.44, 29.7], [-13.44, -4.23, 28.44], [-12.87, -1.09, 27.26], [-8.8, -8.51, 26.27], [-13.46, -4.29, 25.17], [-12.9, -1.15, 24.13], [-8.81, -8.52, 22.95], [-13.6, -4.35, 21.78], [-13.21, -1.26, 21.13], [-9.08, -8.28, 19.65], [-11.63, -9.4, 31.46], [-11.08, -6.29, 30.42], [-14.02, -7.39, 29.7], [-11.69, -9.51, 28.44], [-11.12, -6.36, 27.26], [-14.05, -7.45, 26.27], [-11.72, -9.56, 25.17], [-11.18, -6.49, 24.0], [-14.09, -7.49, 23.0], [-11.77, -9.75, 21.88], [-11.1, -6.13, 20.88], [-13.64, -7.68, 19.8], [-8.14, -5.18, 31.46], [-7.58, -2.07, 30.42], [-10.52, -3.16, 29.7], [-8.19, -5.29, 28.44], [-7.62, -2.14, 27.26], [-10.55, -3.23, 26.27], [-8.22, -5.34, 25.17], [-7.65, -2.26, 24.03], [-10.7, -3.4, 22.94], [-8.24, -5.3, 21.96], [-7.61, -2.36, 20.77], [-10.72, -2.45, 19.67]], "largest_force_eV_per_A": 0.061}, "notes_on_the_results": {"warnings": ["MoTe₂ has few states at its Fermi level, which its faces, strain or doping can therefore move, and it's calculated without spin–orbit coupling."]}, "run_times": ["structure search with the learned potential PET-MAD and D3 (156 atoms): 202 s on 16 vCPUs (Intel Xeon).", "r²SCAN+rVV10 relaxation of a slab in our DFT code, 7 runs (72 to 156 atoms): 63 to 1,230 s each on 16 vCPUs (AMD EPYC, Intel Xeon).", "r²SCAN+rVV10 single point of a slab in our DFT code, 3 runs (156 atoms): 455 to 544 s each on 60 vCPUs (Intel Xeon).", "r²SCAN+rVV10 single point of a slab in our DFT code, 4 runs (72 to 84 atoms): 142 to 410 s each on 16 vCPUs (AMD EPYC, Intel Xeon)."]}